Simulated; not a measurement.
{"formula": "Cs3Bi2I6Cl3", "space_group": "P-3m1", "property": "an insulator's gap by GW with its levels iterated, and r²SCAN's screening held", "method": {"name": "evGW₀, starting from the crystal as relaxed in r²SCAN+rVV10", "program": "VASP 6.6.1; our DFT code", "as_run": ["evGW₀, by VASP on top of our DFT code's G₀W₀, on the structure that r²SCAN+rVV10 relaxed in our DFT code, without spin–orbit coupling or phonons. The levels in G are iterated, while the orbitals and the screening stay r²SCAN's."], "by_quantity": ["band gap, least direct gap: evGW₀"], "in_general": "The quasiparticle levels are put back into the Green's function until they reproduce themselves, while the orbitals and the screening stay r²SCAN's. That suits s and p semiconductors, and fails where r²SCAN's bands are poor. Spin–orbit coupling and phonons are left out. On nine simple solids it missed measured gaps, with phonons' effect removed, by 0.1 eV on average and 0.4 at worst. Our DFT code calculates the first step and VASP the further cycles. Our own scripts extrapolate the first step in plane waves and k-points, add the cycles' change, and interpolate onto denser bands."}, "notes": ["evGW₀, by VASP on top of our DFT code's G₀W₀, on the structure that r²SCAN+rVV10 relaxed in our DFT code, without spin–orbit coupling or phonons. The levels in G are iterated, while the orbitals and the screening stay r²SCAN's."], "values": {"band_gap_by_evGW₀_in_eV": 3.64, "least_direct_gap_by_evGW₀_in_eV": 3.72}, "structure": {"cell": {"a": 8.231, "c": 9.941}, "sites": [["Cs", "1a", 0, 0, 0], ["Cs", "2d", "1/3", "2/3", 0.3148], ["Bi", "2d", "1/3", "2/3", 0.8353], ["I", "6i", 0.163, 0.837, 0.67], ["Cl", "3e", 0.5, 0, 0]], "relaxed_in": "r²SCAN+rVV10", "starting_structure": "a calculated one, made by putting other elements into a structure from the Materials Project or the Crystallography Open Database and relaxing it with the learned potential PET-OMat"}, "notes_on_the_results": {"notes": ["Band gap by evGW₀: 3.64 eV, indirect, from a point near k = (0.18, 0.01, 0) to Γ. At their nearest, the two edges' k-points lie 0.17 Å⁻¹ apart. The least direct gap is 3.72 eV, at Γ. Here k is in the reciprocal axes of the conventional cell.", "Between the two edge states r²SCAN gives a gap of 2.31 eV, one step of GW from it gives 3.44 and evGW₀ gives 3.64.", "One step keeps only the share Z of the correction, 0.78 at the top and 0.81 at the bottom, and iterating the levels restores part of the rest.", "Convergence: the first step is our DFT code's, extrapolated in its k-mesh and basis, with a remainder that is fitted to higher cutoffs in small cells. What the cycles add to it is VASP's, on 4 k-points with the screening cut off at 100 eV. The numerical error is about ±0.13 eV, its largest part from the first step's extrapolations.", "Spin–orbit coupling narrows r²SCAN's gap by 0.72 eV, which isn't included."], "on_the_method": {"caveats": ["The numerical error is about ±0.13 eV, its largest part from the first step's extrapolations."], "uncertainty_of_the_calculation": {"band gap": "0.13 eV"}}}, "run_times": {"this_calculation": ["Our DFT code, G₀W₀@r²SCAN quasiparticle energies with their ground state, 2 runs (14 atoms): 34 s (2×2×2 k-mesh, 1,414 bands, 100 eV screening cutoff) and 55 s (1 k-point, 2,905 bands, 165 eV screening cutoff) on 16 vCPUs.", "Our DFT code, G₀W₀@r²SCAN quasiparticle energies with their ground state, 2 runs (14 atoms): 37 s (18 k-points, 1,414 bands, 100 eV screening cutoff) and 1.9 min (1 k-point, 5,650 bands, 260 eV screening cutoff) on 60 vCPUs (AMD EPYC).", "Our DFT code, G₀W₀@r²SCAN quasiparticle energies with their ground state, 2 runs (14 atoms, 1 k-point): 14 s (1,414 bands, 100 eV screening cutoff) and 54 s (1,523 bands, 105 eV screening cutoff) on 4 vCPUs (AMD EPYC).", "Our DFT code, r²SCAN+rVV10 single point with band energies (14 atoms, 18 k-points, bands at 4 k-points): 8 s on 4 vCPUs (AMD EPYC).", "Our DFT code, r²SCAN single point, 2 runs (14 atoms): 7 s (18 k-points) and 14 s (100 k-points) on 4 vCPUs (AMD EPYC).", "Our DFT code, r²SCAN single point with band energies (14 atoms, 18 k-points, bands at 50 k-points): 16 s on 16 vCPUs (Intel Xeon).", "Our DFT code, r²SCAN single point with band energies, 3 runs (14 atoms, 18 k-points): from 7 s (bands at 1 k-point) to 15 s (bands at 19 k-points) on 4 vCPUs (AMD EPYC), summing to 35 s.", "Our DFT code, r²SCAN+SOC single point with band energies (14 atoms, 18 k-points, with a search for the band edges over many further k-points): 19 s on 16 vCPUs (AMD EPYC)."]}}